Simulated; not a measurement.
{"formula": "Pd12Al3Sb", "space_group": "P4/mmm", "property": "plasma frequency and Fermi velocity", "method": {"name": "r²SCAN", "program": "The DFT code and BoltzTraP2 26.3.1", "known_error": "In our tests on 28 metals, its plasma frequencies missed the measured ones by 13% in the median and were mostly too high, most of all in the magnets Fe and FeSn, at 1.7 and 2.6 times the measured."}, "notes": ["BoltzTraP2 interpolated the bands from 3876 irreducible k-points. The sums over the Fermi surface are at 300 K, without spin–orbit coupling. The plasma frequency is Drude's, unscreened. All electrons are taken to have one mean free path λ, which isn't calculated. Correlations that make electrons heavier are left out."], "structure": {"cell": {"a": 3.918, "c": 15.566}, "sites": [["Pd", "1a", 0, 0, 0], ["Pd", "1b", 0, 0, 0.5], ["Pd", "2g", 0, 0, 0.2455], ["Pd", "4i", 0, 0.5, 0.1222], ["Pd", "4i", 0, 0.5, 0.3673], ["Al", "1c", 0.5, 0.5, 0], ["Al", "2h", 0.5, 0.5, 0.2418], ["Sb", "1d", 0.5, 0.5, 0.5]], "relaxed_in": "r²SCAN", "starting_structure": "a calculated one from the Alexandria database"}, "values": {"plasma_frequency_eV": 3.53, "rms_fermi_velocity_1e5_m_per_s": 3.26, "resistivity_times_mean_free_path_1e-16_ohm_m2": 15.7, "lowest_plasma_frequency_eV": 3.08, "highest_plasma_frequency_eV": 3.73, "resistivity_times_mean_free_path_along_best_axis_1e-16_ohm_m2": 14.5, "resistivity_times_mean_free_path_along_worst_axis_1e-16_ohm_m2": 18.6}, "ground_state": {"method": "r²SCAN", "program": "dft", "energy_above_hull_meV_per_atom": 42, "magnetic_order": "none"}, "notes_on_the_results": {"notes": ["The plasma frequency is 3.73 eV in the ab plane and 3.08 along c, with a root mean square of 3.53. On their own k-mesh, these sums have 0.67 states per eV and atom at the Fermi level.", "The resistivity times λ is 14.5 × 10⁻¹⁶ Ω m² in the ab plane and 18.6 along c, with a harmonic mean of 15.7."]}, "run_times": {"this_property": ["r²SCAN single point with band energies, 18 runs (16 atoms, 196 k-points): from 7 s (bands at 44 k-points) to 2.0 min (bands at 320 k-points) on 16 vCPUs, summing to 10 min.", "BoltzTraP2, band interpolation and Boltzmann transport, 5 runs (16 atoms): from 3 s (11 bands, 44 irreducible k-points) to 16 s (12 bands, 1,467 irreducible k-points) on 4 vCPUs (AMD EPYC), summing to 30 s.", "BoltzTraP2, band interpolation and Boltzmann transport (16 atoms, 12 bands, 3,876 irreducible k-points): 1.9 min on 32 vCPUs (AMD EPYC).", "Together these used 3.7 vCPU-hours."]}}